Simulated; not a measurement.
{"formula": "LiAg4F5", "space_group": "I4", "property": "electric field gradients and quadrupole couplings", "method": {"name": "r²SCAN", "program": "dft", "known_error": "In our tests on 74 crystals, 83 quadrupole couplings of various elements lay typically 10% from the measured ones, and within 25% four times in five, though small ones can be far off."}, "notes": ["The gradients are for atoms at rest. Vzz is the tensor's principal value of largest size. A coupling is the size of eQVzz/h, for the isotope's tabulated quadrupole moment Q (Stone, IAEA, INDC(NDS)-0833, 2021). A site's number counts its element's sites in the structure's order.", "The remaining notes are on the crystal's structure and ground state.", "r²SCAN puts Cu's and Ag's filled d levels too high, so such a compound's gap is typically 1 to 2 eV too narrow, and can close."], "values": {"sites": {"Li": {"Vzz_1e21_V_per_m2": 0.102, "asymmetry": 0.0, "Vzz_axis": "along c (towards a neighbouring F)", "isotope": "7Li", "quadrupole_coupling_size_MHz": 0.098, "highest_NQR_line_MHz": 0.049}, "Ag": {"Vzz_1e21_V_per_m2": -3.71, "asymmetry": 0.24}, "F1": {"Vzz_1e21_V_per_m2": -3.46, "asymmetry": 0.0}, "F2": {"Vzz_1e21_V_per_m2": 3.05, "asymmetry": 0.32}}}, "structure": {"cell": {"a": 7.391, "c": 4.676}, "sites": [["Li", "2a", 0, 0, 0], ["Ag", "8c", 0.0498, 0.32, 0.5333], ["F", "2a", 0, 0, 0.5775], ["F", "8c", 0.1355, 0.2314, 0.0414]], "relaxed_in": "r²SCAN", "starting_structure": "a calculated one from the Alexandria database"}, "ground_state": {"method": "r²SCAN", "program": "dft", "energy_above_hull_meV_per_atom": 20, "magnetic_order": "none"}, "run_times": {"this_property": ["r²SCAN single point with electric field gradients (10 atoms, 320 k-points): 17 s on 4 vCPUs (Intel Xeon)."]}}